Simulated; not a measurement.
{"material": "amorphous SiO₂/largely crystalline HfO₂ with an oxide layer of 50% Ge and 50% V, at 3.6×10¹⁴ cations/cm²", "family": "thinner and thicker dipole layers between amorphous silica and largely crystalline hafnia", "design": {"dopant": "V", "codopant": "Ge", "share": 50, "cations": 4}, "added_cations_1e14_per_cm2": {"Ge": 1.81, "V": 1.81}, "method": "Learned potentials made this structure. NEP89 quenched the two films, and PET-MAD relaxed them, and then, with every mass set to 25 u, melted the middle of the stack at 5000 K, held it at 3200 K for 4.5 ps, cooled it to 1400 K in 9 ps and then to 100 K, and relaxed it. r²SCAN at 500 eV (PAW, Γ point, dipole correction) then relaxed it for up to 12 steps, towards 0.12 eV/Å. Atoms tagged 0 stayed where the potentials put them, and those tagged 2 moved as one body. The undoped stacks' and crystalline oxides' values were calculated beforehand in the DFT code, with the same PAW files. A threshold shift is the vacuum step of a blank, which is the same stack with a layer of HfO₂, less this stack's. The blank's layer has as many cations as this one. What HSE06 adds to the blank is taken from a blank with eight. No cell was tested for whether bonds still join the silica to the hafnia.", "check_against_measurements": "At this dose the method failed its check. With La, Al and Y, mean shifts from the blank were 0.165 V off, where predicting no shift gives 0.166, though the three came out in the measured order. From the stack with no layer, which wasn't the check's zero, they were 0.05 V off. The measured values were interpolated or scaled from other doses, and the other elements and quantities are unchecked at this one. No measured shift was compared for Ge. No measured shift was compared for V.", "limits": "There is no silicon channel, gate metal or fixed charge, and the layer was put at the interface by hand. The potentials have no explicit long-range electrostatics. PET-MAD's energies favour large dipoles more than r²SCAN's do, so it probably exaggerates differences between layers. The slab's free faces can set its gap. The melt's height is fixed by an assumed volume for each oxide, which the added thickness mostly repeats.", "note": "This is one small glass. Its step scatters from glass to glass by 0.6 to 1.2 V, depending on the layer, so only the mean of many is a prediction. A state's shares are as the DFT code divides it among the atoms, and another division would give other shares.", "zero_of_the_shifts": "The blank only adds HfO₂ to HfO₂, which should shift nothing, yet its vacuum step lies 0.21 ± 0.05 V from that of the stack with no layer, for an unknown cause. So the zero of these shifts is unsure by about that much, and those from the blank were mostly more negative than the measured ones. This layer's mean shift is negative from the blank and positive from the stack with no layer, so the calculation doesn't show which way it moves a threshold.", "threshold_shift_of_all_cells_V": {"mean": -0.14, "standard_error": 0.072, "cells": 121, "mean_from_the_stack_with_no_layer": 0.063}, "r2SCAN": {"vacuum_step_hafnia_less_silica_eV": -2.022, "slab_gap_eV": 2.417, "highest_filled_state_shares": {"O": 0.95, "Si": 0.0, "Hf": 0.03, "V": 0.0, "Ge": 0.01}, "lowest_empty_state_shares": {"O": 0.28, "Si": 0.01, "Hf": 0.02, "V": 0.69, "Ge": 0.0}, "threshold_shift_V": 0.648, "largest_force_left_eV_per_angstrom": 0.08, "dopants": {"Ge": {"effective_coordination_number": 3.94, "oxygen_bond_angstrom": 1.748, "share_of_its_oxygens_on_Si": 0.14, "share_of_its_oxygens_on_Hf": 0.57}, "V": {"effective_coordination_number": 3.79, "oxygen_bond_angstrom": 1.709, "share_of_its_oxygens_on_Si": 0.38, "share_of_its_oxygens_on_Hf": 0.25}}, "Si_O_Si_bridges": 45, "oxygens_on_one_Si": 6, "O_O_bonds": 0}, "structure_from_the_learned_potentials": {"cell_angstrom": [10.5, 10.5, 28.0], "elements": "O O O O Si O Si O O O O O Si O O Si Si Si O Si Si O O O Si O Si O O Si O O O Si O O O O O Si Si O O Si O O O O O Si Si O O O O O O Si Si O Si O O O Si Si O O Si O O Si O Hf Hf O O O O O O O O O O O O Hf O O Hf Hf O O O Hf Hf O O Hf O Hf Hf O Hf Hf Hf Hf O O Hf O Hf O O O O O O O O O O Hf O O O O Hf Hf Hf Hf O O O O Hf O Hf O O Hf O O O O O V Ge O O O O O O V Ge", "tags": "0100111100100001010001101111000100100000111011001000101111110001101011012121122222111221122212221112111211211122221211112111212221121222222121111111111111111", "positions_angstrom": [[7.958, 3.794, 7.611], [6.065, 8.516, 10.05], [5.118, 6.359, 5.311], [9.864, 5.05, 6.06], [2.876, 9.737, 9.522], [0.725, 2.836, 9.67], [3.166, 4.673, 11.043], [6.408, 10.186, 12.03], [9.252, 0.925, 7.763], [0.346, 1.408, 5.63], [4.735, 4.454, 11.46], [6.62, 9.999, 7.625], [1.799, 3.466, 8.574], [5.679, 4.941, 7.4], [5.818, 0.955, 5.452], [10.346, 7.439, 13.594], [1.825, 1.175, 6.307], [6.066, 8.626, 11.7], [1.164, 7.209, 6.518], [4.845, 2.131, 6.003], [5.746, 4.946, 5.767], [6.432, 3.77, 9.65], [6.527, 2.33, 11.704], [1.703, 10.051, 6.313], [0.883, 1.386, 10.386], [4.761, 8.145, 12.544], [8.102, 6.345, 11.859], [7.301, 4.926, 11.885], [5.318, 7.782, 7.641], [0.31, 5.913, 7.092], [3.46, 8.271, 5.966], [2.299, 4.117, 12.315], [8.858, 8.914, 8.792], [5.643, 9.071, 8.574], [2.733, 8.803, 10.834], [2.117, 8.838, 8.392], [7.311, 4.863, 5.303], [4.976, 3.59, 5.251], [1.847, 2.175, 7.595], [2.095, 8.552, 6.793], [9.532, 7.515, 9.376], [0.096, 0.568, 14.26], [7.72, 0.632, 9.954], [9.296, 1.217, 6.133], [10.056, 9.362, 16.66], [3.015, 3.926, 9.572], [4.357, 10.012, 8.892], [9.771, 6.56, 8.118], [8.567, 6.656, 10.341], [6.4, 3.652, 8.084], [5.002, 7.804, 6.041], [8.697, 2.614, 5.557], [0.441, 7.686, 10.14], [8.28, 0.032, 5.584], [10.284, 0.269, 9.993], [8.699, 0.929, 12.387], [2.62, 6.207, 10.854], [8.969, 0.037, 9.086], [7.325, 0.924, 11.521], [1.106, 7.687, 12.597], [6.719, 10.214, 5.988], [3.318, 1.574, 5.729], [5.481, 2.404, 7.513], [0.726, 1.64, 11.981], [10.026, 1.599, 13.052], [8.514, 4.124, 6.115], [2.294, 0.693, 9.947], [6.064, 8.851, 5.363], [6.239, 3.868, 11.236], [7.201, 7.618, 12.258], [1.253, 4.799, 7.825], [1.733, 7.553, 11.109], [6.31, 2.398, 20.925], [9.117, 9.605, 18.598], [7.775, 2.395, 22.318], [7.715, 4.686, 16.049], [3.7, 2.657, 14.146], [1.057, 5.898, 20.929], [1.058, 9.402, 20.925], [1.06, 2.401, 20.935], [9.033, 9.411, 20.728], [3.821, 7.652, 22.684], [7.801, 0.617, 18.802], [1.68, 4.15, 15.281], [0.509, 7.196, 15.025], [6.627, 4.143, 22.747], [3.784, 9.412, 20.729], [8.273, 2.966, 15.342], [10.269, 4.107, 19.091], [3.82, 4.15, 22.695], [5.197, 7.646, 21.219], [7.78, 5.895, 22.317], [7.389, 9.034, 17.477], [1.382, 7.651, 22.737], [9.036, 2.399, 20.736], [5.191, 0.648, 21.217], [3.749, 2.372, 18.571], [1.934, 8.585, 18.057], [9.32, 8.738, 13.921], [10.441, 0.651, 21.22], [9.885, 2.8, 16.833], [5.857, 7.617, 17.167], [3.441, 9.6, 18.621], [6.633, 7.646, 22.743], [3.61, 5.725, 18.595], [6.34, 0.323, 17.333], [7.78, 9.4, 22.314], [0.904, 4.218, 17.103], [10.25, 0.69, 19.088], [5.108, 0.753, 19.004], [2.53, 5.898, 22.314], [6.307, 9.397, 20.929], [2.528, 2.399, 22.323], [9.067, 4.15, 22.691], [6.503, 2.912, 14.443], [1.376, 0.648, 22.746], [7.246, 2.319, 17.122], [2.035, 6.058, 17.409], [7.148, 6.362, 18.073], [4.951, 4.166, 19.13], [9.067, 0.647, 22.692], [9.926, 7.652, 18.911], [4.818, 9.362, 17.229], [8.906, 5.72, 18.682], [6.624, 0.648, 22.743], [10.054, 5.759, 17.052], [3.818, 0.651, 22.691], [1.379, 4.152, 22.749], [10.445, 7.651, 21.215], [8.895, 2.36, 18.59], [0.697, 7.485, 16.973], [10.444, 4.148, 21.223], [7.726, 4.037, 18.927], [9.034, 5.901, 20.732], [9.072, 7.652, 22.685], [3.787, 5.896, 20.731], [2.529, 9.403, 22.313], [3.785, 2.403, 20.737], [5.192, 4.144, 21.222], [3.925, 5.6, 14.031], [6.308, 5.894, 20.932], [6.352, 4.323, 17.438], [4.634, 7.548, 19.017], [5.385, 0.663, 15.596], [2.424, 3.858, 18.428], [4.734, 2.966, 16.821], [5.82, 7.475, 15.159], [4.426, 7.318, 14.137], [2.853, 4.191, 13.996], [9.58, 2.926, 13.812], [8.22, 0.485, 15.449], [9.364, 6.333, 12.9], [3.268, 8.078, 14.908], [4.857, 5.763, 17.055], [2.596, 0.856, 18.254], [9.52, 10.017, 15.095], [5.06, 2.274, 15.138]]}, "structure_after_r2SCAN": {"cell_angstrom": [10.5, 10.5, 28.0], "elements": "O O O O Si O Si O O O O O Si O O Si Si Si O Si Si O O O Si O Si O O Si O O O Si O O O O O Si Si O O Si O O O O O Si Si O O O O O O Si Si O Si O O O Si Si O O Si O O Si O Hf Hf O O O O O O O O O O O O Hf O O Hf Hf O O O Hf Hf O O Hf O Hf Hf O Hf Hf Hf Hf O O Hf O Hf O O O O O O O O O O Hf O O O O Hf Hf Hf Hf O O O O Hf O Hf O O Hf O O O O O V Ge O O O O O O V Ge", "tags": "0100111100100001010001101111000100100000111011001000101111110001101011012121122222111221122212221112111211211122221211112111212221121222222121111111111111111", "positions_angstrom": [[7.958, 3.794, 7.611], [6.086, 8.528, 10.044], [5.118, 6.359, 5.311], [9.864, 5.05, 6.06], [2.88, 9.74, 9.51], [0.73, 2.843, 9.669], [3.202, 4.673, 10.97], [6.437, 10.186, 12.038], [9.252, 0.925, 7.763], [0.346, 1.408, 5.63], [4.754, 4.452, 11.428], [6.62, 9.999, 7.625], [1.799, 3.466, 8.574], [5.679, 4.941, 7.4], [5.818, 0.955, 5.452], [10.413, 7.356, 13.518], [1.825, 1.175, 6.307], [6.093, 8.632, 11.687], [1.164, 7.209, 6.518], [4.845, 2.131, 6.003], [5.746, 4.946, 5.767], [6.452, 3.761, 9.645], [6.564, 2.327, 11.692], [1.703, 10.051, 6.313], [0.91, 1.378, 10.347], [4.77, 8.127, 12.492], [8.105, 6.343, 11.836], [7.301, 4.931, 11.873], [5.318, 7.782, 7.641], [0.31, 5.913, 7.092], [3.46, 8.271, 5.966], [2.302, 4.106, 12.211], [8.858, 8.914, 8.792], [5.643, 9.071, 8.574], [2.738, 8.81, 10.82], [2.117, 8.838, 8.392], [7.311, 4.863, 5.303], [4.976, 3.59, 5.251], [1.847, 2.175, 7.595], [2.095, 8.552, 6.793], [9.531, 7.517, 9.367], [0.176, 0.57, 14.211], [7.745, 0.628, 9.957], [9.296, 1.217, 6.133], [10.201, 9.272, 16.533], [3.051, 3.903, 9.521], [4.357, 10.012, 8.892], [9.771, 6.56, 8.118], [8.558, 6.663, 10.321], [6.4, 3.652, 8.084], [5.002, 7.804, 6.041], [8.697, 2.614, 5.557], [0.445, 7.689, 10.121], [8.28, 0.032, 5.584], [10.312, 0.259, 9.968], [8.745, 0.911, 12.374], [2.667, 6.204, 10.746], [8.983, 0.032, 9.08], [7.357, 0.919, 11.519], [1.184, 7.586, 12.546], [6.719, 10.214, 5.988], [3.318, 1.574, 5.729], [5.481, 2.404, 7.513], [0.798, 1.602, 11.943], [10.093, 1.582, 12.994], [8.514, 4.124, 6.115], [2.318, 0.705, 9.901], [6.064, 8.851, 5.363], [6.258, 3.86, 11.225], [7.231, 7.629, 12.252], [1.253, 4.799, 7.825], [1.767, 7.531, 11.042], [6.406, 2.259, 20.751], [9.195, 9.474, 18.435], [7.871, 2.257, 22.144], [7.835, 4.612, 15.963], [3.796, 2.601, 13.946], [1.153, 5.76, 20.755], [1.154, 9.264, 20.751], [1.156, 2.263, 20.761], [9.129, 9.273, 20.554], [3.917, 7.513, 22.51], [7.879, 0.48, 18.623], [1.751, 3.986, 15.164], [0.558, 7.063, 14.937], [6.723, 4.005, 22.573], [3.88, 9.274, 20.555], [8.357, 2.908, 15.227], [10.362, 3.965, 18.932], [3.916, 4.011, 22.521], [5.293, 7.508, 21.045], [7.876, 5.756, 22.143], [7.498, 8.894, 17.288], [1.478, 7.512, 22.563], [9.132, 2.26, 20.562], [5.287, 0.51, 21.043], [3.842, 2.229, 18.399], [2.072, 8.403, 17.956], [9.452, 8.705, 13.826], [10.537, 0.512, 21.046], [9.954, 2.672, 16.69], [5.957, 7.488, 17.019], [3.56, 9.474, 18.449], [6.729, 7.507, 22.569], [3.702, 5.596, 18.428], [6.444, 0.19, 17.122], [7.876, 9.261, 22.14], [0.991, 4.074, 16.983], [10.331, 0.555, 18.916], [5.21, 0.625, 18.833], [2.626, 5.76, 22.14], [6.403, 9.259, 20.755], [2.624, 2.261, 22.149], [9.163, 4.011, 22.517], [6.578, 2.86, 14.36], [1.472, 0.509, 22.572], [7.315, 2.215, 16.983], [2.119, 5.904, 17.263], [7.228, 6.235, 17.951], [5.046, 4.033, 18.965], [9.163, 0.509, 22.518], [10.019, 7.517, 18.74], [4.932, 9.237, 17.055], [8.988, 5.581, 18.511], [6.72, 0.51, 22.569], [10.161, 5.615, 16.912], [3.914, 0.512, 22.517], [1.475, 4.013, 22.575], [10.541, 7.512, 21.042], [8.967, 2.223, 18.435], [0.796, 7.347, 16.869], [10.54, 4.009, 21.049], [7.815, 3.906, 18.786], [9.13, 5.762, 20.558], [9.168, 7.514, 22.511], [3.883, 5.757, 20.557], [2.624, 9.264, 22.139], [3.88, 2.264, 20.563], [5.288, 4.006, 21.048], [3.898, 5.568, 13.944], [6.404, 5.755, 20.758], [6.432, 4.2, 17.301], [4.752, 7.418, 18.852], [5.446, 0.562, 15.418], [2.527, 3.718, 18.284], [4.795, 2.855, 16.651], [5.855, 7.367, 15.016], [4.421, 7.274, 14.053], [2.898, 4.111, 13.869], [9.666, 2.936, 13.709], [8.282, 0.36, 15.364], [9.385, 6.293, 12.847], [3.298, 8.058, 14.863], [4.941, 5.637, 16.896], [2.702, 0.715, 18.055], [9.636, 9.962, 15.01], [5.119, 2.176, 14.973]]}, "run_times": ["melt and quench of 2 cells with the learned potential PET-MAD, 64 runs (157 atoms): 1,964 to 4,456 s each on 4 vCPUs (AMD EPYC, Intel Xeon).", "r²SCAN relaxation, 128 runs (157 atoms): 90 to 927 s each on 16 vCPUs (AMD EPYC, Intel Xeon).", "HSE06 single point, 4 runs (157 atoms): 409 to 701 s each on 16 vCPUs (AMD EPYC)."]}